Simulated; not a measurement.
{"formula": "LiTlNd2Mo4O16", "space_group": "C2/c", "property": "point defect", "of": {"defect": "O vacancy", "site": ["O", "8f", 0.235, 0.1561, 0.8651]}, "method": {"name": "DD-RSH-CAM supercell at one k-point, with the atoms held where r²SCAN left them after a search in PBEsol, and corrected for its size", "program": "VASP 6.6.1, with our DFT code for the band gap and the permittivities, and pydefect 0.10.1 for the correction", "known_error": "Seven anion vacancies' levels were 0.2 eV from measured ones on average."}, "notes": ["The remaining notes are on the crystal's structure and ground state.", "Nd is calculated as trivalent, with its 4f electrons held in the core, so their moment and levels are left out. Its PAW file is pslibrary's, regenerated with an added f projector that was set by agreement with VASP.", "The gap in r²SCAN is usually too narrow, but the 4f levels that are left out, above all Pr's and Tb's, can really lie inside a wide gap, and make the real one narrower still.", "The ground state's values with spin–orbit coupling are our DFT code's without it, plus the changes that VASP finds in r²SCAN, since our DFT code can't add it with our PAW files that hold 4f electrons in the core."], "caution": "Some of these results are doubtful; see the notes after them.", "values": {"stable_charges": null, "transition_levels": null}, "structure": {"cell": {"a": 5.331, "b": 12.956, "c": 19.656, "beta": 93.43}, "sites": [["Li", "4e", 0, 0.1848, 0.25], ["Tl", "4e", 0, 0.4649, 0.25], ["Nd", "8f", -0.0001, 0.3536, 0.0337], ["Mo", "8f", 0.0127, 0.2474, 0.6495], ["Mo", "8f", 0.0168, 0.0621, 0.0929], ["O", "8f", 0.1024, 0.0936, 0.3298], ["O", "8f", 0.1263, 0.3635, 0.8296], ["O", "8f", 0.1509, 0.1658, 0.0431], ["O", "8f", 0.1704, 0.2611, 0.5694], ["O", "8f", 0.2222, 0.044, 0.6022], ["O", "8f", 0.231, 0.2119, 0.715], ["O", "8f", 0.235, 0.1561, 0.8651], ["O", "8f", 0.2452, 0.4802, 0.5401]], "relaxed_in": "r²SCAN", "starting_structure": "a calculated one from the Materials Project"}, "ground_state": {"method": "r²SCAN", "program": "our DFT code", "energy_above_hull_meV_per_atom": 0, "magnetic_order_without_4f_moments": "none"}, "notes_on_the_results": {"notes": ["Charges from +2 to −2 were calculated, in a supercell of 144 atoms whose images lie 10.3 Å apart. There, at one mean-value k-point, away from Γ, VASP relaxed 13 defect structures with PBEsol, and then, with r²SCAN, the best at each charge that the defect held. A relaxation stops, often at its first step in the second functional, once it is predicted to gain under 4 meV more in the first or 8 meV in the second, and that gain is counted. One that runs out of steps may have up to 50 meV left. The size correction (after Kumagai and Oba) uses a static permittivity of 11.8 to 16.1 by axis. Of three sites it is on the one that is lowest at a charge of +2, by 0.65 and 0.79 eV in PBEsol. Its other charges were started only there, and on another site its levels may differ. Of the eight sites that O has, only three were calculated.", "VASP then ran DD-RSH-CAM on five of the defect's structures and on the perfect cell, with the atoms held. Those are the states that were stable in r²SCAN or might become so, and the hybrid hasn't tested any other charge. The valence-band top is the perfect cell's highest level, moved by r²SCAN's step from its k-point to the true top, and the gap of 4.8 eV is DD-RSH-CAM's by our DFT code. These values leave out spin–orbit coupling, which hardly changes the ground state's gap. The 4f electrons of Nd are held in the core, so any band edge, level or trapping that they would bring is left out. DD-RSH-CAM's share of exact exchange falls from 100% at short range to 25% at long range, which is the inverse of the crystal's electronic permittivity, and is half way between at 0.4 Å. Where a band edge is made of d levels whose shell isn't full, DD-RSH-CAM's gap can be far too wide: by 1 to 3 eV in the monoxides from MnO to NiO (Liu et al., 2020, J. Phys.: Condens. Matter 32, 015502). In our tests it is 0.7 eV too wide in TiO₂, whose shell is empty, and in LiCoO₂, whose cobalt has no moment, it is 6.5 eV where HSE06 gives 4.2.", "Its levels in DD-RSH-CAM aren't settled, since not every run finished soundly.", "Counting from the valence-band top, the study from r²SCAN's energies, in HSE06's gap of 3.8 eV, has (+2/+1) at 1.91 eV; (+1/0) at 2.78 eV; (0/−1) at 3.21 eV. That puts (+2/+1) 1.90 eV, (+1/0) 1.04 eV and (0/−1) 0.61 eV below HSE06's conduction-band bottom.", "These further numbers aren't settled. By DD-RSH-CAM's own states, at +2, +1, 0 and −1, (+2/+1) lies 2.15 eV above the valence-band top, and (+1/−1) lies 1.22 eV below the conduction-band bottom."]}, "run_times": {"this_property": ["Our DFT code, r²SCAN DFPT permittivity and Born charges with their ground state (48 atoms, 20 k-points, 72-point k-mesh for the field's response in a reduced basis): 22 min on 16 vCPUs (Intel Xeon).", "Our DFT code, RPA@r²SCAN dielectric matrix at one q-point with its ground state (48 atoms, 3 k-points, 2,827 empty bands, 100 eV screening cutoff): 8.2 min on 16 vCPUs (Intel Xeon).", "Our DFT code, DD-RSH-CAM single point (48 atoms, 12 k-points): 3.3 min on 32 vCPUs (Intel Xeon).", "Our DFT code, DD-RSH-CAM's screened stand-in single point with band energies (48 atoms, 12 k-points, bands at 2 k-points): 4.8 min on 32 vCPUs (Intel Xeon).", "Our DFT code, r²SCAN single point, 2 runs (48 atoms): 14 s (20 k-points) and 26 s (75 k-points) on 16 vCPUs (Intel Xeon).", "Our DFT code, HSE06 single point with band energies (48 atoms, 12 k-points, bands at 2 k-points): 4.5 min on 32 vCPUs (Intel Xeon).", "Our DFT code, r²SCAN single point with band energies (48 atoms, 45 k-points, bands at 4 k-points): 31 s on 16 vCPUs (Intel Xeon).", "Our DFT code, r²SCAN DFPT Γ-point phonons, permittivity and Born charges with their ground state (48 atoms, 20 k-points, 72-point k-mesh for the field's response in a reduced basis): 1.8 h on 16 vCPUs (Intel Xeon).", "pydefect, finite-size charge corrections, 18 runs: 2 to 5 s each on 4 vCPUs, summing to 49 s.", "Its runs, timed or not, include those on the perfect crystal, and the semilocal search for the defect's structures."]}}